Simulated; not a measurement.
{"defect": "interstitial O", "place": "1.9 Å into the amorphous Al₂O₃ from interface 1, amorphous HfO₂ under amorphous Al₂O₃", "stack": "amorphous HfO₂ on amorphous Al₂O₃", "series": ["interstitial O in a stack of amorphous HfO₂ on amorphous Al₂O₃, by its depth at interface 1, amorphous HfO₂ under amorphous Al₂O₃"], "model": "The clean cell has 250 atoms and is 11.0 × 11.0 Å in the plane. It repeats 12 Å of amorphous HfO₂ and 11 Å of amorphous Al₂O₃, with no vacuum. The periodic stack has 12 Å of amorphous HfO₂ and 11 Å of amorphous Al₂O₃, with two abrupt interfaces and no hydrogen. Both glasses were melted and quenched together, with walls to keep their cations from mixing, on the learned potential NEP89, and then annealed on the learned potential PET-MAD, while a restraint kept the layers from polarising along the normal. This one was chosen from 8 that r²SCAN relaxed, by their energies, gaps, built-in fields and odd coordinations. r²SCAN aged it by keeping whichever of 210 local disturbances lowered it, and relaxed its atoms and its period at a fixed area. It is one model of many possible local structures.", "method": "Plane-wave PAW DFT in our DFT code, with waves that fade out about a cutoff of 510 eV and end at 561, the one k-point (¼, ¼, ¼) and 0.01 eV of Gaussian smearing. The meta-GGA r²SCAN and the screened hybrid HSE06 each relaxed all the atoms, at a fixed lattice. The learned potential PET-MAD, which knows no charge, relaxed 78 starts near this site and proposed 30 forms. Rough neutral single points, and then the relaxed states' orbitals, suggested which charges could be stable with the Fermi level between about -0.2 and 5.6 eV on HSE06's scale below. No charge past ±4 was tried, nor past ±2 in a cell that differs from the clean one only by an O atom or an added H. r²SCAN relaxed the likeliest forms, and some that were built by rule, with the charge +2, +1, 0, −1 or −2. In each charge that it held, it also relaxed any new form among the lowest two that another learned potential found from those forms and 32 or more distortions. That search had two rounds, whose starts and forms are counted together, repeats included. The second had more and other distortions, and handed up to twice as many forms to r²SCAN. HSE06 relaxed the lowest of them and further starts, with the charge +2, +1, 0, −1 or −2. Each charge's lowest state was then solved again, in every functional, with a free spin and a search for lower electronic states. A charge counts only if it stays at the defect. Its periodic images are removed by this study's own solution of Komsa and Pasquarello's model, with a Gaussian charge and a fitted dipole between layers of calculated permittivity, lined up at the far atoms. As a check, HSE06 relaxed each state again in a cell of twice the area, without that search. A layer's band edges are calculated apart, in the same functional on a k-mesh, and lined up by the potential at its inner atoms. They are the bulk material's, and lack a thin layer's confinement, though a monolayer's are those of the lone sheet. A crystal's have r²SCAN's shift from spin–orbit coupling, which nothing else has, and a glass's lie in the tails of its bands. No energy has vibrations or temperature.", "known_errors": "Against 10 measured levels of dangling bonds at Si and SiC under SiO₂, HSE06 was 0.58 eV off on average (28% of the gap). That failed our check, as it did no better between like cases than predicting no change. On Si its +1/0 levels were on average 0.31 eV too low (28%), and its 0/−1 levels 0.13 eV too high (12%). On SiC those of a C adatom over a second-layer C, which may not be the measured centre, were 2.01 eV too high (62%). Against 46 measured levels of main-group defects in bulk crystals, placed in the middle of such stacks' channels, HSE06 gave a value for 43, and was 0.13 eV off on average (7% of the gap). That missed our marks, but beat predicting no change between like cases. Against 24 measured levels of transition metals placed likewise, HSE06 was 0.18 eV off on average (13% of the gap). That passed our check. Against 9 measured levels in insulators, which are less surely assigned, HSE06 gave a value for 7, and was 0.54 eV off on average (8% of the insulator's calculated gap), mostly too low. That missed our marks, but beat predicting no change between like cases. Against 36 measured valence offsets at insulators, HSE06 was 0.73 eV off on average (36% of their size), mostly too low. That missed our marks, but beat predicting no change between like cases. HSE06's isotropic hyperfine couplings were a median of 22% from 9 measured ones. That missed our marks, but beat predicting no change between like cases. This stack's HSE06 barrier for electrons from amorphous HfO₂ into amorphous Al₂O₃, as a mean over its interfaces, is 0.35 eV (126%) under the difference of their measured barriers on Si, and has the opposite sign, so which side's band edge is the higher is probably wrong here. A 4×4 k-mesh moved r²SCAN's formation energies of seven defects by up to 0.03 eV (about 1%) in a stack on Si that is 12 Å wide, and a Si vacancy's by 0.18 eV (about 5%) in one of 11 Å. The search for forms had one round unless the method says two, and it can miss a lower one, above all in a glass. After one round, a harder search put some charge over 0.1 eV lower in r²SCAN in 18 of 70 random defects, by 0.55 eV on average (19% of those formation energies) and up to 1.3. After two, a third round did so in 8 of 50 others, by 0.47 eV on average (23% of those formation energies) and up to 1.0. A state with fewer than two unpaired electrons had our DFT code's light search for lower electronic states, and its standard one lowered none of 180 such states. In 139 defects, VASP's r²SCAN levels on the same structures differed by 0.02 eV on average (0.8% of the first layer's HSE06 gap).", "notes": ["In HSE06's charge +2 the added atom has displaced one of the stack's own, which leaves O238 as the interstitial. ", "In HSE06's charge −1 and −2 the added atom has pushed one of the stack's own over 2 Å away. The place given is the added atom's, and the trap may lie several Å from it.", "A cell of twice the area moves HSE06's energy of charge +2 by +0.17 eV, so the values aren't converged to better than that.", "In HSE06's charge −2 the atoms that have moved or rebonded reach nearly or right across the cell, so that form may need its own periodic images. ", "A level within about 1 eV of an edge of amorphous Al₂O₃ may be that of a carrier which the glass traps by itself, beside the defect.", "In charge +2 it lies 2.4 Å into the amorphous HfO₂ from interface 1, amorphous HfO₂ under amorphous Al₂O₃.", "In charge −1 it lies 0.2 Å into the amorphous Al₂O₃ from interface 1, amorphous HfO₂ under amorphous Al₂O₃.", "In charge −2 it lies 0.2 Å into the amorphous Al₂O₃ from interface 1, amorphous HfO₂ under amorphous Al₂O₃.", "In HSE06 the conduction band of amorphous Al₂O₃ reaches into the gap of amorphous HfO₂, to 5.36 eV, so a level or a Fermi level over that lies in that band."], "conventions": "Edges, levels and orbitals count from each functional's own valence edge of amorphous HfO₂, where that layer comes nearest to the defect. A formation energy has the Fermi level there, and exchanges atoms with O₂ molecules. Atoms keep their numbers in the clean stack. The near atoms' places count from the defect's centre, with z across the layers. Each is at its periodic image nearest that, so a bond may cross the cell's edge. An IAO charge is an atom's charge in our DFT code's intrinsic atomic orbitals. A distortion includes any shift of whole layers against each other, which so small a cell can exaggerate.", "band_edges_eV": {"HSE06": {"amorphous HfO₂": {"valence": 0.0, "conduction": 5.55}, "amorphous Al₂O₃": {"valence": -0.08, "conduction": 5.36}}, "HISS": {"amorphous HfO₂": {"valence": 0.0, "conduction": 6.36}, "amorphous Al₂O₃": {"valence": -0.16, "conduction": 6.35}}, "TASK": {"amorphous HfO₂": {"valence": 0.0, "conduction": 5.32}, "amorphous Al₂O₃": {"valence": -0.02, "conduction": 6.1}}, "r²SCAN": {"amorphous HfO₂": {"valence": 0.0, "conduction": 4.44}, "amorphous Al₂O₃": {"valence": -0.02, "conduction": 4.35}}}, "lowest held charges as the Fermi level rises through the gap of amorphous HfO₂": {"HSE06": ["+2 (with carriers in a trap beside the site)", "0", "−2"], "HISS": ["+2 (with carriers in a trap beside the site)", "0", "−2"], "TASK": ["+2 (with carriers in a trap beside the site)", "0", "−2"], "r²SCAN": ["+2 (with carriers in a trap beside the site)", "0", "−2"]}, "U = E(q+1) + E(q−1) − 2E(q), in eV, by q": {"0": {"r²SCAN": 2.47}, "−1": {"HSE06": -1.25, "HISS": -1.3, "TASK": -0.92, "r²SCAN": -0.84}}, "to_add_to_HSE06's_formation_energies_eV": {"with O from amorphous Al₂O₃ that is in equilibrium with the element Al": 5.0}, "charges_tried_and_not_held": {"HSE06": {"+1": "the charge or a change of bonds went elsewhere in the stack"}}, "agreement_of_the_functionals": {"formation_energies_of_one_sign": "3 of 4"}, "run_times": ["r²SCAN relaxation in our DFT code, 33 runs (250 to 251 atoms): 68 to 1,213 s each on 16 vCPUs (AMD EPYC, AMD EPYC 9755, Intel Xeon, Intel Xeon 6975P-C).", "search of the defect's forms with the learned potential PET-MAD, 2 runs (251 atoms): 471 to 742 s each on 16 vCPUs (AMD EPYC).", "r²SCAN single point with a search for lower states in our DFT code, 7 runs (250 to 251 atoms): 233 to 724 s each on 16 vCPUs (AMD EPYC, Intel Xeon).", "r²SCAN rough single points on the proposed forms in our DFT code, 7 runs (251 atoms): 75 to 363 s each on 16 vCPUs (AMD EPYC, Intel Xeon).", "r²SCAN relaxation in our DFT code, 3 runs (250 to 251 atoms): 15 to 33 s each on one H100.", "relaxations with a learned potential, and not DFT, 8 runs (251 atoms): 7 to 24 s each on one shared H100.", "HSE06 relaxation in our DFT code, 7 runs (250 to 251 atoms): 497 to 2,410 s each on 16 vCPUs (AMD EPYC, Intel Xeon).", "HSE06 single point with a search for lower states in our DFT code (250 atoms): 50 s on one H200.", "HSE06 relaxation in our DFT code, 4 runs (251 atoms): 698 to 2,200 s each on 32 vCPUs (AMD EPYC, Intel Xeon).", "HSE06 single point with a search for lower states in our DFT code, 6 runs (251 atoms): 47 to 90 s each on one H100.", "HISS single point with a search for lower states in our DFT code, 4 runs (251 atoms): 65 to 80 s each on one H100.", "HISS single point with a search for lower states in our DFT code (250 atoms): 88 s on one H200.", "TASK single point with a search for lower states in our DFT code, 4 runs (251 atoms): 16 to 18 s each on one H100.", "TASK single point with a search for lower states in our DFT code (250 atoms): 205 s on 16 vCPUs (AMD EPYC).", "HSE06 relaxation in our DFT code (500 atoms): 27 s on one H200.", "HSE06 relaxation in our DFT code, 4 runs (501 atoms): 52 to 107 s each on one H100."]}